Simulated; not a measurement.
{"formula": "FeB2", "space_group": "Pnma", "property": "Raman spectrum", "method": {"name": "harmonic modes at Γ, from force constants, Born charges and Raman tensors by perturbation theory in r²SCAN, with Placzek's formula for a powder's areas at 532 nm and 300 K, off resonance", "program": "The DFT code, with our own scripts for the modes, their symmetries and their areas", "known_error": "In our tests on 40 insulators, half of 110 measured Raman lines were met within 1.4%, and nine in ten within 7%; the line of largest area was the one that is measured strongest in 8 of 10 crystals (whose spectra we took from memory), and no efficiency was set against a measured one."}, "notes": ["Strongest means of largest area. Widths aren't calculated, and a narrow line may stand taller.", "Only a few kinds of bond are examined in naming a mode's motion, so it may also stretch others.", "The remaining notes are on the crystal's structure and ground state.", "r²SCAN puts the magnetic metals Cr, Fe and Co too low in energy beside many of their compounds, so one that has been made can seem unstable, most of all where that element is among its competing phases.", "In an intermetallic compound, boride, carbide or silicide of a transition metal, the gap in r²SCAN can be too wide as well as too narrow."], "caution": "Some of these results are doubtful; see the notes after them.", "structure": {"cell": {"a": 4.788, "b": 4.775, "c": 3.714}, "sites": [["Fe", "4c", 0.0194, 0.25, 0.1248], ["B", "8d", 0.1615, 0.0687, 0.607]], "relaxed_in": "r²SCAN", "starting_structure": "a calculated one from the Materials Project"}, "values": {"lines_allowed_by_symmetry": 18, "strongest_line_cm-1": 710, "strongest_line_percent_of_area": 31, "strongest_line_efficiency_1e-9_per_cm_per_sr": 19000, "total_efficiency_1e-9_per_cm_per_sr": 62000, "lines": [{"frequency_cm-1": 270, "symmetry": "Ag", "area_percent_of_strongest": 16, "kinetic_energy_and_motion": "Fe 99%"}, {"frequency_cm-1": 316, "symmetry": "B2g", "area_percent_of_strongest": 2, "kinetic_energy_and_motion": "Fe 91%"}, {"frequency_cm-1": 379, "symmetry": "Ag", "area_percent_of_strongest": 48, "kinetic_energy_and_motion": "Fe 99%"}, {"frequency_cm-1": 380, "symmetry": "B1g", "area_percent_of_strongest": "<1", "kinetic_energy_and_motion": "Fe 69%, B 31%"}, {"frequency_cm-1": 414, "symmetry": "B3g", "area_percent_of_strongest": 10, "kinetic_energy_and_motion": "Fe 83%, B 17%"}, {"frequency_cm-1": 419, "symmetry": "B2g", "area_percent_of_strongest": "<1", "kinetic_energy_and_motion": "Fe 96%"}, {"frequency_cm-1": 434, "symmetry": "B3g", "area_percent_of_strongest": 2, "kinetic_energy_and_motion": "B 85%, Fe 15%"}, {"frequency_cm-1": 490, "symmetry": "B1g", "area_percent_of_strongest": 15, "kinetic_energy_and_motion": "B 71%, Fe 29%"}, {"frequency_cm-1": 496, "symmetry": "Ag", "area_percent_of_strongest": 12, "kinetic_energy_and_motion": "B 99%"}, {"frequency_cm-1": 537, "symmetry": "B2g", "area_percent_of_strongest": 24, "kinetic_energy_and_motion": "B 88%"}, {"frequency_cm-1": 556, "symmetry": "B3g", "area_percent_of_strongest": 2, "kinetic_energy_and_motion": "B 100%"}, {"frequency_cm-1": 563, "symmetry": "B1g", "area_percent_of_strongest": 28, "kinetic_energy_and_motion": "B 100%; stretches B–B"}, {"frequency_cm-1": 579, "symmetry": "Ag", "area_percent_of_strongest": 40, "kinetic_energy_and_motion": "B 98%; stretches B–B"}, {"frequency_cm-1": 697, "symmetry": "B1g", "area_percent_of_strongest": "<1", "kinetic_energy_and_motion": "B 98%"}, {"frequency_cm-1": 706, "symmetry": "B3g", "area_percent_of_strongest": "<1", "kinetic_energy_and_motion": "B 98%; stretches B–B"}, {"frequency_cm-1": 710, "symmetry": "B2g", "area_percent_of_strongest": 100, "kinetic_energy_and_motion": "B 100%; stretches B–B"}, {"frequency_cm-1": 883, "symmetry": "Ag", "area_percent_of_strongest": 20, "kinetic_energy_and_motion": "B 100%; stretches B–B"}, {"frequency_cm-1": 910, "symmetry": "B2g", "area_percent_of_strongest": 1, "kinetic_energy_and_motion": "B 99%; stretches B–B"}], "optical_modes_by_where_symmetry_allows_them": {"Raman": "5Ag + 4B1g + 5B2g + 4B3g", "infrared": "4B1u + 3B2u + 4B3u", "neither Raman nor infrared": "4Au"}, "mean_electronic_permittivity": 30.37}, "ground_state": {"method": "r²SCAN", "program": "dft", "energy_above_hull_meV_per_atom": 40, "magnetic_order": "none"}, "notes_on_the_results": {"notes": ["In the vibration at 710 cm⁻¹, with the largest move of an atom taken as 0.1 Å, the first-order changes of length include −0.14 to +0.14 Å for B–B (1.73 to 1.86 Å long, and changing most at 1.86) and −0.09 to +0.09 Å for Fe–B (2.01 to 2.22 Å long, and changing most at 2.16).", "With a least direct gap of only 0.78 eV in r²SCAN, the Raman strengths are rough, and in our test a gap of 1.2 eV gave ZnO the wrong strongest line. They grow fast as a gap narrows, so any error in the gap shows in them, and a laser of 2.33 eV that is near the real gap, or above it, gives other strengths, by resonance.", "A separate calculation of its harmonic spectrum, by frozen waves, found no imaginary mode at its own wavevectors."]}, "run_times": {"this_property": ["r²SCAN DFPT Γ-point phonons, permittivity and Born charges with their ground state (12 atoms, 432 k-points, further k-points of its own for the field's response): 48 s on 16 vCPUs (AMD EPYC).", "r²SCAN DFPT Raman tensors and χ⁽²⁾ with their ground state (12 atoms, 150 k-points, 891-point k-mesh for the density and further k-points of its own for the field's response): 2.4 min on 16 vCPUs (Intel Xeon).", "Together these used 51 vCPU-minutes."]}}